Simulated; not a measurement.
{"formula": "SrLa2Mg", "space_group": "Immm", "property": "orbital make-up of the electronic states", "method": {"name": "r²SCAN, with Löwdin's projections of the states", "program": "our DFT code", "known_error": "In our tests on 61 crystals, our DFT code and VASP agreed within 0.05 eV on a centre and 1 point on a share nine times in ten, but another choice of orbitals often changes a share by 10 to 60% of itself, and typically moves a centre by 0.1 eV, or by 0.3 for an early metal's d and 0.7 for a metal's p."}, "notes": ["Our DFT code projects the states on free atoms' orbitals, made orthogonal by Löwdin's method, and our own script averages over energy, so counts and shares are approximate.", "A shell's centre is the mean energy of the middle 80% of its filled states, over all its element's atoms, and its marks are the means around their 10% and 90% points. Its count includes its share of the bonds, so a formally empty shell has one too.", "Energies are from the Fermi level, and states are counted down to −12 eV, or −17 for La 5d. A shell may have gaps between its marks, so its centre is a mean and needn't be a level. Weight in a distant band can pull a mark far out, and the centre too.", "Densities of states are of both spins, and are converged to about 5%, except beside narrow peaks and in dips. Those at the Fermi level are averaged over about 0.1 eV, so beside a steep edge they take in its tail.", "The rest of the states lies in shells that aren't named, such as most elements' outer s, or in no orbital, as between the atoms. Most metals' empty p shells aren't projected on, so their neighbours' counts and shares take in part of that weight.", "The empty d shell of Sr is projected on for the shares, and not for the counts.", "The d shells of Sr and La are wide enough to take in part of the neighbours' states, so their weight in the filled states and at the Fermi level can be too high.", "The f shell of La is empty in the free atom, so its count is mixed in from other states, and its weight in the filled states and at the Fermi level depends much on the projection."], "structure": {"cell": {"a": 3.924, "b": 5.896, "c": 12.948}, "sites": [["Sr", "2a", 0, 0, 0], ["La", "4j", 0.5, 0, 0.2825], ["Mg", "2c", 0.5, 0.5, 0]], "relaxed_in": "r²SCAN", "starting_structure": "a calculated one from the Alexandria database"}, "values": {"filled_shells": {"La 5d": {"electrons_per_atom": 2.7, "centre_eV": -0.72, "lower_mark_eV": -1.8, "upper_mark_eV": -0.1}, "La 4f": {"electrons_per_atom": 0.1, "centre_eV": -0.47, "lower_mark_eV": -1.3, "upper_mark_eV": -0.1}}, "states_at_the_fermi_level_per_eV_per_atom": 1.07, "mean_states_per_eV_per_atom_in_ranges_from_the_fermi_level": {"−1.5 to 0 eV": 1.19, "−0.3 to 0 eV": 1.57, "0 to 0.3 eV": 1.0, "0 to 1.5 eV": 1.28}, "shares_at_the_fermi_level_percent": {"La 5d": 60, "Sr 4d": 16, "La 4f": 4, "the rest": 20}, "states_at_the_fermi_level_per_eV_per_atom_of_its_element": {"Sr 4d": 0.69, "La 5d": 1.29, "La 4f": 0.085}}, "ground_state": {"method": "r²SCAN", "program": "our DFT code", "energy_above_hull_meV_per_atom": 86, "magnetic_order": "none"}, "notes_on_the_results": {"notes": ["Within 1.5 eV of the Fermi level the density of states, per eV and atom and averaged over about 0.1 eV, is highest (2.39) at the upper end of that range. Within 1.5 eV of the Fermi level it is lowest (0.71) at the lower end of that range."]}, "run_times": {"this_property": ["Our DFT code, r²SCAN single point with density of states, 2 runs (4 atoms, 10×10×10 k-mesh, 18×18×18 k-mesh for the density of states): 33 to 36 s each on 16 vCPUs (Intel Xeon).", "Of these, the runs added for the analysis of the shells (methods run: r²SCAN) used 9.6 vCPU-minutes.", "Of these, the runs added for the analysis of the Fermi level (methods run: r²SCAN) used 8.8 vCPU-minutes.", "A calculation may also rest on runs that weren't added for it."]}}